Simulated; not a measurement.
{"formula": "K3DyAs2S8", "space_group": "C2/c", "property": "electric field gradients and quadrupole couplings", "method": {"name": "r²SCAN+rVV10", "program": "our DFT code", "known_error": "In our tests on 74 crystals, 83 quadrupole couplings of various elements lay typically 10% from the measured ones, and within 25% four times in five, though small ones can be far off."}, "notes": ["The gradients are for atoms at rest. Vzz is the tensor's principal value of largest size. A coupling is the size of eQVzz/h, for the isotope's tabulated quadrupole moment Q (Stone, IAEA, INDC(NDS)-0833, 2021). A site's number counts its element's sites in the structure's order.", "Any hyperfine field from the 4f moments of Dy is left out.", "The remaining notes are on the crystal's structure and ground state.", "Dy is calculated as trivalent, with its 4f electrons held in the core, so their moment and levels are left out. Its PAW file is pslibrary's, regenerated with an added f projector that was set by agreement with VASP.", "The gap in r²SCAN+rVV10 is usually too narrow, but the 4f levels that are left out, above all Pr's and Tb's, can really lie inside a wide gap, and make the real one narrower still."], "values": {"sites": {"K1": {"Vzz_1e21_V_per_m2": 2.7, "asymmetry": 0.45, "isotope": "39K", "quadrupole_coupling_size_MHz": 3.93, "highest_NQR_line_MHz": 2.03}, "K2": {"Vzz_1e21_V_per_m2": -0.6, "asymmetry": 0.08, "isotope": "39K", "quadrupole_coupling_size_MHz": 0.873, "highest_NQR_line_MHz": 0.437}, "K3": {"Vzz_1e21_V_per_m2": 2.04, "asymmetry": 0.45, "isotope": "39K", "quadrupole_coupling_size_MHz": 2.97, "highest_NQR_line_MHz": 1.53}, "Dy": {"Vzz_1e21_V_per_m2": null}, "As": {"Vzz_1e21_V_per_m2": -4.02, "asymmetry": 0.11, "Vzz_axis": "towards a neighbouring S", "isotope": "75As", "quadrupole_coupling_size_MHz": 30.2, "highest_NQR_line_MHz": 15.1}, "S1": {"Vzz_1e21_V_per_m2": 20.2, "asymmetry": 0.11, "isotope": "33S", "quadrupole_coupling_size_MHz": 33.9, "highest_NQR_line_MHz": 17.0}, "S2": {"Vzz_1e21_V_per_m2": 20.0, "asymmetry": 0.19, "isotope": "33S", "quadrupole_coupling_size_MHz": 33.6, "highest_NQR_line_MHz": 16.9}, "S3": {"Vzz_1e21_V_per_m2": 19.5, "asymmetry": 0.23, "isotope": "33S", "quadrupole_coupling_size_MHz": 32.7, "highest_NQR_line_MHz": 16.5}, "S4": {"Vzz_1e21_V_per_m2": 23.1, "asymmetry": 0.05, "isotope": "33S", "quadrupole_coupling_size_MHz": 38.7, "highest_NQR_line_MHz": 19.4}}}, "structure": {"cell": {"a": 10.313, "b": 18.511, "c": 8.742, "beta": 116.7}, "sites": [["K", "4a", 0, 0, 0], ["K", "4e", 0, 0.236, 0.25], ["K", "4e", 0, 0.4938, 0.25], ["Dy", "4e", 0, 0.7436, 0.25], ["As", "8f", 0.2193, 0.3778, 0.1012], ["S", "8f", 0.0129, 0.3559, 0.5219], ["S", "8f", 0.1793, 0.176, 0.6512], ["S", "8f", 0.2004, 0.1732, 0.064], ["S", "8f", 0.2464, 0.0085, 0.8741]], "relaxed_in": "r²SCAN+rVV10", "starting_structure": "a calculated one from the Materials Project"}, "ground_state": {"method": "r²SCAN+rVV10", "program": "our DFT code", "energy_above_hull_meV_per_atom": 0, "magnetic_order_without_4f_moments": "none"}, "notes_on_the_results": {"notes": ["In 10²¹ V/m², Vzz comes out as −11.6 (asymmetry 0.51) at Dy. That isn't given as a value, since the 4f electrons are frozen as a round shell, which leaves out their own gradient.", "Among the atoms of As, Vzz lies along 2 different directions.", "By Löwdin's projections, As's p orbital along the axis of Vzz holds 0.92 electrons, and the two across it 0.92 each on average. These counts move charge from anions to cations, so they compare only between sites with like neighbours, and to about 0.03 electron. In our tests an imbalance of under 0.2 electron followed the gradient poorly."]}, "run_times": {"this_property": ["Our DFT code, r²SCAN+rVV10 single point with electric field gradients (28 atoms, 48 k-points): 21 s on 16 vCPUs (AMD EPYC).", "Our DFT code, r²SCAN+rVV10 single point (28 atoms, 48 k-points): 36 s on 16 vCPUs (AMD EPYC).", "Together these used 15 vCPU-minutes."]}}